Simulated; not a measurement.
{"formula": "CuMnGaO4", "space_group": "P4_122", "property": "band gap and magnetic moments under pressure", "method": {"name": "r²SCAN+U (U = 1.7 eV on Mn), from cells of slightly less and more volume with the shape and atoms relaxed, at 0 K", "program": "dft", "known_error": "In our tests of r²SCAN on nine mostly stiff crystals without moments, the gap's dE/d ln V was on average 1.0 eV from the measured one and its dE/dP 7 meV per GPa, though a soft crystal's error per GPa can be many times that, and those tests say nothing of a magnet's slopes."}, "notes": ["The remaining notes are on the crystal's structure and ground state.", "r²SCAN binds monovalent Cu in oxides too weakly against divalent Cu and the metal, by about 0.1 eV for each Cu atom in our test against measurement. So it makes Cu₂O unstable against CuO and Cu, though the real one is stable.", "r²SCAN+U can choose the wrong magnetic order, or give one to a crystal that really has none."], "caution": "The crystal's structure or ground state is in some doubt; see the notes after the results.", "structure": {"cell": {"a": 5.886, "c": 8.327}, "sites": [["Cu", "4c", 0.2476, 0.2476, 0.375], ["Mn", "4a", 0, 0.2505, 0], ["Ga", "4b", 0.5, 0.2516, 0], ["O", "8d", 0.0238, 0.2465, 0.7647], ["O", "8d", 0.2468, 0.4728, 0.9881]], "relaxed_in": "r²SCAN+U (U = 1.7 eV on Mn)", "starting_structure": "a calculated one from the Open Quantum Materials Database"}, "values": {"gap_slope_with_pressure_meV_per_GPa": 8.1, "gap_slope_with_log_volume_eV": -1.45, "least_direct_gap_slope_with_log_volume_eV": -1.39, "log_moment_slope_with_log_volume": 0.91, "hydrostatic_bulk_modulus_GPa": 178}, "ground_state": {"method": "r²SCAN+U", "program": "dft", "energy_above_hull_meV_per_atom": 41, "band_gap_eV": 0.12, "magnetic_order": "ferrimagnetic"}, "notes_on_the_results": {"notes": ["With 1% less and more volume (steps of 0.01 in ln V), and the shape and atoms relaxed, in the same magnetic order, the pressure changes by +1.82 and −1.74 GPa, which is a bulk modulus of 178 GPa. Each 1% of volume changes a by 0.34% and c by 0.32%.", "The r²SCAN+U gap changes by +15 meV when squeezed and by −14 meV when stretched, so dE/d ln V is −1.45 eV and dE/dP is 8.1 meV per GPa.", "The least direct gap changes by +14 meV when squeezed and by −14 meV when stretched, so its dE/d ln V is −1.39 eV and its dE/dP is 7.8 meV per GPa.", "The integral of the spin density's size, which is 0.62 μB per atom, changes by −0.91% when squeezed and by +0.91% when stretched, so d ln m/d ln V is 0.91. The net moment doesn't change.", "The remaining notes are on the crystal's structure and ground state.", "The crystal has moments on Cu, which has no U, and in our tests on such compounds so narrow a gap in r²SCAN+U was typically a seventh of HSE06's."]}, "run_times": {"this_property": ["r²SCAN+U relaxation in a fixed cell, 5 runs (28 atoms, 150 k-points, spin-polarised): from 27 s (1 step) to 2.6 min (4 steps) on 16 vCPUs, summing to 6.6 min.", "r²SCAN+U single point with band energies, 3 runs (28 atoms, 150 k-points, bands at 67 k-points, spin-polarised): 68 s to 2.2 min each on 16 vCPUs (Intel Xeon), summing to 4.7 min.", "Together these used 3.0 vCPU-hours."]}}